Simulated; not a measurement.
{"formula": "Sr2Ag2Sn", "space_group": "P4/mbm", "property": "Bader charges", "method": {"name": "r²SCAN, with Bader's analysis of the density", "program": "our DFT code", "known_error": "In our tests on over 100 crystals, our DFT code's and VASP's mean charges of an element differed by 0.01 e in the median, and by about 0.3 e at most, in perchlorates, where our DFT code's match a calculation with all the electrons."}, "notes": ["A Bader charge is not an oxidation state: in a salt it's usually smaller, and in an alloy it also counts how the atoms share the space.", "Our own script averages the atoms' charges, and gives any maximum of the density on a bond between two like atoms of a non-metal or metalloid to those atoms.", "Electrons between the atoms, as in an electride, count as an atom's unless the density has a maximum there.", "The values leave out spin–orbit coupling."], "caution": "The crystal's structure or ground state is in some doubt; see the notes after the results.", "values": {"mean_charges_e": {"Sr": 1.34, "Ag": -0.86, "Sn": -0.96}, "mean_basin_volumes_Å3": {"Sr": 20.4, "Ag": 30.1, "Sn": 41.0}}, "structure": {"cell": {"a": 8.042, "c": 4.396}, "sites": [["Sr", "4g", 0.1837, 0.6837, 0], ["Ag", "4h", 0.3802, 0.8802, 0.5], ["Sn", "2b", 0, 0, 0.5]], "relaxed_in": "r²SCAN", "starting_structure": "a calculated one from the Alexandria database"}, "ground_state": {"method": "r²SCAN", "program": "our DFT code", "energy_above_hull_meV_per_atom": 105, "magnetic_order": "none"}, "notes_on_the_results": {"notes": ["The remaining notes are on the crystal's structure and ground state.", "Another structure of this formula, one from OQMD in space group C2/c, lies 95 meV per atom below the crystal."]}, "run_times": {"this_property": ["Our DFT code, r²SCAN single point with Bader charges (10 atoms, 300 k-points): 35 s on 4 vCPUs (Intel Xeon)."]}}